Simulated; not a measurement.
{"formula": "CaYMo2O6", "space_group": "Pm", "property": "refractive index and optical absorption", "method": {"name": "r²SCAN+U by independent particles, moved to HSE06's gap, without excitons, local fields, phonons or spin–orbit coupling", "program": "dft", "known_error": "We have no test on magnets, and in our tests on 54 other crystals with direct gaps over 1.2 eV, it missed the refractive index measured below the gap by 3% on average."}, "notes": ["In a magnet one shift for all transitions is crude, and those within an ion's own shell, which colour many such crystals, are missing.", "The onsets share the error of HSE06's gap. In our one test on a magnet of a 4d or 5d metal HSE06's gap was about 2 eV wider than the measured one, and in 44 magnetic insulators of 3d metals it missed by 0.7 eV on average.", "The remaining notes are on the crystal's structure and ground state.", "The gap in r²SCAN+U may be too narrow, but a U on Mo or W can also open a gap in a crystal that is really a metal.", "r²SCAN+U can choose the wrong magnetic order, or give one to a crystal that really has none.", "With a U, an order of the d orbitals can distort a crystal far more than it really does."], "caution": "Some of these results are doubtful; see the notes after them.", "values": {"refractive_index_at_long_wavelengths": 2.32, "electronic_permittivity": 5.38, "refractive_index_at_589_nm": 2.22, "refractive_index_at_589_nm_by_polarisation": {"at 10° from c": 1.98, "along b": 2.23, "nearly perpendicular to the bc plane": 2.66}, "birefringence_at_long_wavelengths": 0.24, "birefringence_at_589_nm": 0.679, "abbe_number": null, "onset_of_direct_absorption_at_1_per_μm_eV": 1.54, "onset_above_band_gap_eV": 0.18, "onset_of_direct_absorption_at_10_per_μm_eV": 2.03, "direct_absorption_at_589_nm_per_μm": 18, "efficiency_of_an_ideal_solar_cell_0.5_μm_thick_by_direct_absorption_percent": 25.8}, "structure": {"cell": {"a": 5.418, "b": 7.955, "c": 5.687, "beta": 90.24}, "sites": [["Ca", "1a", 0, 0, 0], ["Ca", "1b", 0.4931, 0.5, 0.3889], ["Y", "1a", 0.4616, 0, 0.5109], ["Y", "1b", 0.9684, 0.5, 0.8826], ["Mo", "2c", 0.4854, 0.2487, 0.949], ["Mo", "2c", 0.9805, 0.2505, 0.4428], ["O", "1a", 0.5961, 0, 0.8878], ["O", "1a", 0.8537, 0, 0.3949], ["O", "1b", 0.0931, 0.5, 0.5018], ["O", "1b", 0.3596, 0.5, 0.9956], ["O", "2c", 0.1789, 0.1897, 0.7335], ["O", "2c", 0.2909, 0.1891, 0.2611], ["O", "2c", 0.6964, 0.3131, 0.649], ["O", "2c", 0.8063, 0.3132, 0.1453]], "relaxed_in": "r²SCAN+U (U = 2.7 eV on Mo)", "starting_structure": "a guess, made by putting other elements into another crystal's structure, and relaxing or resizing it with learned potentials"}, "ground_state": {"method": "r²SCAN+U", "program": "dft", "energy_above_hull_meV_per_atom": 9, "magnetic_order": "antiferromagnetic"}, "notes_on_the_results": {"notes": ["Every transition is moved up by 0.18 eV, which makes the least direct gap 1.47 eV, as in HSE06. The band gap in HSE06 is 1.36 eV, and without phonons nothing is absorbed between the two.", "The transition across r²SCAN+U's least direct gap is forbidden or nearly so: its Kane energy 2|p|²/m is under 0.01 eV. The first transition at that point whose mean Kane energy is 1 eV or more lies 2.77 eV higher.", "Some polarisation reaches 1 per μm at 1.53 eV, and at 2.05 eV all of them do, a spread of 0.52 eV. The first polarisation lies nearly perpendicular to the ab plane and the last along b, 90° apart.", "Up to 8 eV, the mean ε₂, smoothed by 0.1 eV, has peaks of 2.6 at 2.1 eV, 0.85 at 3.5 eV and 2.5 at 4.2 eV.", "Light of 589 nm lies above the direct gap, so the index there is the real part of a complex one, which we haven't tested and which can change fast with the wavelength. The mean index doesn't rise from 656 nm to 486, where it is 2.51 and 2.18, so it has no Abbe number.", "Sunlight (AM1.5G) offers 34.2 mA/cm² above the band gap of 1.36 eV, of which a film 500 nm thick on a mirror, with no reflection at its front, absorbs 26.4 by direct transitions. With only the radiative loss of a perfect absorber with that gap, a film's efficiency would be 25.8%.", "HSE06 can hold up moments and open a false gap in a compound of a 4d or 5d metal that is really a metal, as many ruthenates and molybdates are.", "The remaining notes are on the crystal's structure and ground state.", "The crystal's relaxation began in space group Pmn2_1 with 20 atoms in the primitive cell, and didn't keep that symmetry.", "Against the structure on which the magnetic orders were first compared, the lowest one's relaxation shifts atoms by up to 0.07 Å."]}, "run_times": {"this_property": ["HSE06 single point with band energies, 2 runs (40 atoms, 18 k-points, bands at 7 k-points, spin-polarised): 2.2 min each on 32 vCPUs (Intel Xeon).", "PBEsol+U single point, 2 runs (40 atoms, 6 k-points, spin-polarised): 20 to 36 s each on 4 vCPUs (Intel Xeon).", "PBEsol+U search for the lowest filling of the orbitals (40 atoms, 6 k-points, spin-polarised, light settings): 3.8 min on 4 vCPUs (Intel Xeon).", "r²SCAN+U single point with independent-particle optics (40 atoms, 90 k-points, 45-point k-mesh for the optics, 360 bands, k·p interpolation between the k-points, spin-polarised): 5.3 min on 16 vCPUs (Intel Xeon).", "r²SCAN+U single point with independent-particle optics (40 atoms, 90 k-points, 1 k-point for the optics, 130 empty bands, spin-polarised): 3.2 min on 16 vCPUs (Intel Xeon).", "Together these used 5.0 vCPU-hours."]}}